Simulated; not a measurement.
{"formula": "Ba4Nb2TeO12", "space_group": "R3m", "property": "point defect", "of": {"defect": "N on O's site", "site": ["O", "9b", 0.1721, 0.8279, 0.3299]}, "method": {"name": "r²SCAN supercell at one k-point, searched from several starting structures in PBEsol, relaxed in VASP, given its energies by single points in our DFT code, corrected for its size, and set against HSE06's band edges", "program": "VASP 6.6.1 for the supercells' structures, with our DFT code for their energies, our DFT code for the band edges and the permittivity, our DFT code for the search for higher spins, and pydefect 0.10.1 for the correction", "known_error": "Twenty-four acceptors' levels were 0.26 eV from measured ones on average, and mostly too deep; formation energies were 0.5 eV off for Schottky and Frenkel pairs, nearly all in halides, and a like calculation of neutral oxygen vacancies was 0.8 eV off. All those tests but the oxygen vacancies' had VASP's energies for the supercells, and not our DFT code's. For those energies the cells weren't relaxed again in our DFT code, which would usually change the energies only slightly. A capture's relaxation and emission peak are more sensitive to that."}, "notes": ["N₂ and O₂ are taken as no richer than at 1000 K and 1 bar, and all else is at 0 K.", "The remaining notes are on the crystal's structure and ground state.", "In a wide-gap oxide of Ti, V, Nb, Ta, Mo or W, the gap in r²SCAN is typically 0 to 15% below the measured edge of absorption, by our tests."], "values": {"host_band_gap_eV": 4.43, "stable_charges": null, "transition_levels": [{"charges": "+3/+2", "above_valence_band_eV": null, "below_conduction_band_eV": null}, {"charges": "+2/+1", "above_valence_band_eV": null, "below_conduction_band_eV": null}, {"charges": "+1/0", "above_valence_band_eV": null, "below_conduction_band_eV": null}, {"charges": "0/-1", "above_valence_band_eV": 1.66, "below_conduction_band_eV": 2.77}], "formation_energy_with_fermi_level_at_valence_band_top_eV": {"+3": null, "+2": null, "+1": null, "0": 4.59, "-1": 6.25}, "formation_energy_with_fermi_level_in_mid_gap_eV": 4.03, "growth_for_these_energies": {"favours_the_defect": "most", "chemical_potentials_from_elements_at_0_K_eV": {"N": -1.03, "O": -1.32}, "in_equilibrium_with": ["N₂ gas at 1000 K and 1 bar", "solid Ba₃Te₂O₉ from the Materials Project", "solid Ba₃TeO₆ (structure by analogy)", "solid BaTeO₃ from the Materials Project"]}, "unpaired_electrons": {"+3": null, "+2": null, "+1": null, "0": 1, "-1": 0}, "capture_of_a_carrier": {"charge_before": 0, "captures": "electron", "zero_phonon_line_eV": 2.77, "relaxation_energy_eV": 1.27, "mean_phonon_energy_meV": 54, "huang_rhys_factor": null, "classical_barrier_to_nonradiative_capture_eV": null, "emission_peak_if_radiative_eV": 1.51, "emission_width_at_300_K_eV": 0.7}}, "structure": {"cell": {"a": 5.793, "c": 28.393}, "sites": [["Ba", "3a", 0, 0, 0], ["Ba", "3a", 0, 0, 0.1478], ["Ba", "3a", 0, 0, 0.4228], ["Ba", "3a", 0, 0, 0.576], ["Nb", "3a", 0, 0, 0.2854], ["Nb", "3a", 0, 0, 0.8642], ["Te", "3a", 0, 0, 0.7063], ["O", "9b", 0.161, 0.839, 0.7402], ["O", "9b", 0.1695, 0.8305, 0.5023], ["O", "9b", 0.1711, 0.8289, 0.9172], ["O", "9b", 0.1721, 0.8279, 0.3299]], "relaxed_in": "r²SCAN", "starting_structure": "a guess, made by putting other elements into another crystal's structure, and relaxing or resizing it with learned potentials"}, "ground_state": {"method": "r²SCAN", "program": "our DFT code", "energy_above_hull_meV_per_atom": 1, "magnetic_order": "none"}, "notes_on_the_results": {"notes": ["Charges from +3 to −1 were calculated, in a supercell of 57 atoms whose images lie 10.0 Å apart. There, at one mean-value k-point, away from Γ, VASP relaxed 23 defect structures with PBEsol, and then, with r²SCAN, the best at each charge that the defect held. A relaxation stops, often at its first step in the second functional, once it is predicted to gain under 4 meV more in the first or 8 meV in the second, and that gain is counted. One that runs out of steps may have up to 50 meV left. The size correction (after Kumagai and Oba) uses a static permittivity of 17 to 35 by axis. Of three sites it is on the one that is lowest at a charge of −1, by 0.13 and 1.06 eV in PBEsol. Its other charges were started only there, and on another site its levels may differ. Of the four sites that O has, only three were calculated.", "Aligned by the mean electrostatic potential, HSE06's valence-band top lies 0.80 eV below r²SCAN's, and its conduction-band bottom 0.33 eV above r²SCAN's, whose gap is 3.31 eV with the supercell's settings. These values leave out spin–orbit coupling, which narrows the ground state's gap by 0.02 eV. Unless it is said below, a deep level stays put while those edges move, so its depth changes by that edge's shift.", "The formation energies and levels are from single points in our DFT code with r²SCAN, at the same k-point, on the structures that VASP relaxed: the perfect cell's and the defect's at charges of +3, +2, +1, 0 and −1. The elements' energies are our DFT code's too, as the chemical potentials are. The structures, the spins, the orbitals that decide which states count and the relaxation that follows a capture are VASP's. So are r²SCAN's own gap and band edges above, and the energy by which the perfect crystal traps a carrier, which therefore compares only roughly with the energies here.", "At a charge of −1, it has 1 Nb at 1.96 Å, 1 Te at 2.04 Å and 3 Ba at 2.90 to 3.00 Å, where O had 1 Te at 2.03 Å, 1 Nb at 2.14 Å and 3 Ba at 2.90 to 2.96 Å. At a charge of 0, with one unpaired electron and 63% of the atoms' spin on one N, it has 1 Te at 2.05 Å, 1 Nb at 2.16 Å and 3 Ba at 2.92 to 3.02 Å, where O had 1 Te at 2.03 Å, 1 Nb at 2.14 Å and 3 Ba at 2.90 to 2.96 Å. At a charge of +1, with two unpaired electrons and 63% of the atoms' spin on one N, it has 1 Te at 2.08 Å, 1 Nb at 2.30 Å and 3 Ba at 2.97 to 3.08 Å, where O had 1 Te at 2.03 Å, 1 Nb at 2.14 Å and 3 Ba at 2.90 to 2.96 Å. At a charge of +2, with one unpaired electron and 59% of the atoms' spin on one N, it has 1 O at 1.41 Å, 1 Te at 2.08 Å and 2 Ba at 2.94 to 3.07 Å, where O had 1 Te at 2.03 Å, 1 Nb at 2.14 Å and 3 Ba at 2.90 to 2.96 Å (of which 1 Ba is now 3.27 Å away and 1 Nb is now 2.37 Å away), and lies 0.3 Å off the site, and one O atom has moved 1.2 Å towards the defect's site. At a charge of +3, with two unpaired electrons and 85% of the atoms' spin on one N and one O, it has 1 O at 1.26 Å, 1 Nb at 2.26 Å and 2 Ba at 2.95 to 3.06 Å, where O had 1 Te at 2.03 Å, 1 Nb at 2.14 Å and 3 Ba at 2.90 to 2.96 Å (of which 1 Ba is now 3.33 Å away and 1 Te is now 2.54 Å away), and lies 0.4 Å off the site, and one O atom has moved 1.4 Å towards the defect's site.", "These energies put the crystal 1 meV per atom above its competing phases of other formulas, which is within the functional's error, so it is taken as level with them, which narrows the chemical potentials' range or fixes them.", "Where a closed shell's last filled and first empty orbitals lay close in energy and were at least partly localised, our DFT code relaxed it in r²SCAN both without spin and as a triplet. For the charge of +3, where they lay 0.70 eV apart, the triplet was then relaxed in VASP too, and there it lies 0.23 eV lower than the closed shell, and so takes its place. No state with opposed spins and no net moment was sought.", "At a charge of 0 the defect can capture an electron from the conduction-band bottom, which frees 2.77 eV. The atoms then move, by 2.4 amu^½ Å in mass-weighted distance, and give 1.27 eV to phonons, so the emission peaks at 1.51 eV. Of that relaxation, 0.41 eV is the correction for the cell's size, mostly for the ions' polarisation beyond it. The motion and its forces are only those within the cell. By the forces that set off that motion, the phonons' mean energy is 54 meV. That makes the band 0.61 eV wide at half its height in the cold, and 0.70 eV at 300 K. The classical barrier to capture and the Huang–Rhys factor are too sensitive to the small forces that were left on the initial structure to be given. Any error in HSE06's gap passes into these energies. Stiff modes rule the phonons' mean energy, so a Huang–Rhys factor made from it would be a lower bound. The electron is taken from its band's edge, though by this method it first traps itself in this crystal, by 1.24 eV, which would lower the zero-phonon line by as much. In our tests in GaN, this method's emission peaks were 0.15 to 0.9 eV too low.", "This method gives each carrier all of its band edge's move from r²SCAN to HSE06, or none of it, though a carrier may really take a part. Carriers that several atoms near the defect share are given none, which may leave the calculated state too low at a charge of +3, +2, +1 and 0. That leaves the list of stable charges and the levels (+2/+1) and (+1/0) unsettled.", "By this method, the last hole at a charge of +3 is bound hardly more deeply, if at all, than one that traps itself in the perfect crystal, which gains 0.74 eV with its self-interaction avoided. So it may belong or pass to the host, and that charge may not be stable. The charge +1 came out stable by no more than this method's error, so it may not be stable at all. Each charge's spin was chosen at a k-point that splits degenerate levels, and in PBEsol unless another came close there or a triplet was run as above, so a higher one may be the true one. Only the nearest neighbours are listed, so longer bonds may be left out. In such a compound of Nb, HSE06's gap may be too wide as well as too narrow, and the levels' depths err with it. The edges' error also passes into the formation energies of charged states, and of those with a shallow or localised carrier.", "With two or more holes, this defect may have a lower structure than the search found, since the atoms around it can then bond or move in more ways than were tried. So the values that this is likeliest to change aren't given, and the others are for the structures that were found."]}, "run_times": {"this_property": ["Our DFT code, r²SCAN single point (19 atoms, 32 k-points): 12 s on 4 vCPUs (AMD EPYC).", "Our DFT code, HSE06 single point with band energies (19 atoms, 25 k-points, bands at 3 k-points): 44 s on 16 vCPUs (AMD EPYC).", "Our DFT code, r²SCAN single point with band energies (19 atoms, 64 k-points, bands at 4 k-points): 14 s on 4 vCPUs (AMD EPYC).", "Our DFT code, r²SCAN DFPT Γ-point phonons, permittivity and Born charges with their ground state (19 atoms, 32 k-points, further k-points of its own for the field's response): 43 s on 16 vCPUs (AMD EPYC).", "pydefect, finite-size charge corrections, 29 runs: 2 to 4 s each on 4 vCPUs, summing to 63 s.", "Our DFT code, r²SCAN relaxation of a supercell's atoms, to compare its spins, 2 runs (57 atoms, 1 k-point): 70 s (4 steps) and 6.4 min (spin-polarised, 15 steps) on 4 vCPUs (Intel Xeon).", "Our DFT code, r²SCAN single point, 6 runs (57 atoms, 1 k-point): from 18 s to 2.1 min (spin-polarised) on 4 vCPUs (Intel Xeon), summing to 8.1 min.", "Its runs, timed or not, include those on the perfect crystal, and any on an element, but not those behind its hull of competing phases."]}}